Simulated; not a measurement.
{"formula": "Mn5Si3O12", "space_group": "Iba2", "property": "the elastic constants, and the bulk, shear and Young's moduli", "method": {"name": "small strains, starting from the crystal as relaxed in BLYP", "program": "our DFT code", "run_in": "BLYP", "as_run": ["Our DFT code strained the relaxed crystal, in BLYP."], "in_general": "The cell is strained slightly along each independent direction, its atoms are relaxed, and the elastic constants are read from the stresses, in the ground state's own method and magnetic order. The moduli are Hill's means for a dense polycrystal at 0 K. They say how a perfect crystal gives at first, and nothing of when it yields or breaks. Our DFT code, VASP or ABINIT gives the forces and stresses, and our own scripts fit the constants to them. Outside our DFT code they also relax the atoms, and they correct VASP's stress for its cutoff."}, "notes": ["Our DFT code strained the relaxed crystal, in BLYP."], "caution": "Some of these results are doubtful; see the notes after them.", "structure": {"cell": {"a": 11.748, "b": 12.71, "c": 11.737}, "sites": [["Mn", "4a", 0, 0, 0], ["Mn", "4b", 0, 0.5, 0.2427], ["Mn", "8c", 0.0007, 0.2497, 0.1211], ["Mn", "8c", 0.129, 0.2458, 0.8689], ["Mn", "8c", 0.2488, 0.3748, 0.62], ["Mn", "8c", 0.2498, 0.4991, 0.871], ["Si", "4a", 0, 0, 0.2448], ["Si", "4b", 0, 0.5, 0.4978], ["Si", "8c", 0.1264, 0.2498, 0.3711], ["Si", "8c", 0.25, 0.125, 0.621], ["O", "8c", 0.0316, 0.2039, 0.4653], ["O", "8c", 0.0323, 0.2951, 0.2761], ["O", "8c", 0.0572, 0.0855, 0.1554], ["O", "8c", 0.0569, 0.4143, 0.5877], ["O", "8c", 0.0947, 0.0459, 0.8392], ["O", "8c", 0.0947, 0.4551, 0.9033], ["O", "8c", 0.152, 0.2078, 0.6697], ["O", "8c", 0.1531, 0.291, 0.0724], ["O", "8c", 0.2013, 0.4582, 0.2185], ["O", "8c", 0.2017, 0.0413, 0.5235], ["O", "8c", 0.2149, 0.3358, 0.4287], ["O", "8c", 0.2168, 0.1649, 0.3139]], "relaxed_in": "BLYP", "starting_structure": "a measured one from the Crystallography Open Database"}, "values": {"bulk_modulus_in_GPa": null, "shear_modulus_in_GPa": null, "Young's_modulus_in_GPa": null}, "notes_on_the_results": {"notes": ["Stiffness: a strain of about 1% moves atoms by up to 0.22 Å, too far for the stresses to be taken as linear in it, so there are no reliable elastic constants. The crystal is very soft along that motion, or unstable. Atoms of the site Mn4 move furthest, one of them roughly along [011], under the strain ε₃ = +1%, ε₅ = +1.5% (x along a and y in the plane of a and b).", "A linear fit to the stresses all the same gives, in GPa, C₁₁ = 228, C₁₂ = 88.5, C₁₃ = 95.8, C₂₂ = 142, C₂₃ = 79.4, C₃₃ = 207, C₄₄ = 40.8, C₅₅ = 16.7, C₆₆ = 41.2 (atoms relaxed under strains of about 1%, x along a and y in the plane of a and b, averaged over magnetic domains). Hill's mean of those gives a bulk modulus of 119 GPa and a shear modulus of 37.0 GPa. These numbers may be far off, and don't count as results."]}, "run_times": {"this_calculation": ["Our DFT code, BLYP relaxation in a fixed cell for the elastic constants, 9 runs (80 atoms, 4×4×4 k-mesh, spin-polarised): from 4.2 min (2 steps) to 17 min (8 steps) on 16 vCPUs (AMD EPYC), summing to 97 min."]}}